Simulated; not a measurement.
{"formula": "CaPd2SnSb", "space_group": "P4/nmm", "property": "Mössbauer parameters", "of": {"nucleus": "119Sn"}, "method": {"name": "r²SCAN", "program": "dft", "known_error": "In our tests its isomer shifts missed 27 measured ones by 0.12 mm/s on average, and its splittings were typically a quarter off, and too large for tin(II)."}, "notes": ["The parameters are for atoms at rest. Velocities are for the γ ray of 23.87 keV. The splitting has the sign of eQVzz, for the excited level's tabulated quadrupole moment Q of −132 mb (Stone, IAEA, INDC(NDS)-0833, 2021).", "The isomer shift is against CaSnO₃ or SnO₂, from the density at the nucleus by a straight line that is fitted to the measured shifts of 27 sites. How well it ranks similar crystals hasn't been tested.", "Spin–orbit coupling is left out, which can move the gradients at and beside Sn and Sb. In our tests it moved some heavy elements' by next to nothing, and Bi's in Bi₂Se₃ by over half."], "values": {"sites": {"Sn": {"isomer_shift_mm_per_s": 1.8, "quadrupole_splitting_mm_per_s": 0.83, "Vzz_1e21_V_per_m2": -9.97, "asymmetry": 0, "Vzz_axis": "along c"}}}, "structure": {"origin_choice": 2, "cell": {"a": 4.469, "c": 11.103}, "sites": [["Ca", "2c", 0.25, 0.25, 0.2387], ["Pd", "2a", 0.75, 0.25, 0], ["Pd", "2c", 0.25, 0.25, 0.6348], ["Sn", "2b", 0.75, 0.25, 0.5], ["Sb", "2c", 0.25, 0.25, 0.8682]], "relaxed_in": "r²SCAN", "starting_structure": "a calculated one from the Open Quantum Materials Database"}, "ground_state": {"method": "r²SCAN", "program": "dft", "energy_above_hull_meV_per_atom": 53, "magnetic_order": "none"}, "notes_on_the_results": {"notes": ["By Löwdin's projections, Sn's valence shell holds 1.39 s and 2.82 p electrons, of which the p orbital along the axis of Vzz holds 1.10 electrons, and the two across it 0.86 each on average. These counts move charge from anions to cations, so they compare only between sites with like neighbours, and to about 0.03 electron. In our tests such counts followed large changes of a gradient, but not always those of about 10%. In a few test crystals an s electron was worth about +3.6 mm/s of shift, and a p electron −0.4."]}, "run_times": {"this_property": ["r²SCAN single point with electric field gradients (10 atoms, 1,690 k-points): 23 s on 16 vCPUs (Intel Xeon).", "r²SCAN single point with electric field gradients (10 atoms, 784 k-points): 47 s on 4 vCPUs (Intel Xeon).", "r²SCAN single point (10 atoms, 384 k-points): 42 s on 4 vCPUs (Intel Xeon).", "Together these used 12 vCPU-minutes."]}}